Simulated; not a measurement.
{"formula": "Ca3Au6Zn5", "space_group": "Pmmn", "property": "relaxed structure and formation energy", "method": {"name": "r²SCAN", "program": "our DFT code", "known_error": "On alloys and other crystals with few anions or none in our tests, it missed measured formation enthalpies by 0.05 eV per atom and volumes by 1.5% on average. Its competing phases and elements may have used any of our builds. Put on one zero, their energies agreed within 0.13 meV per atom in nine of ten, but about one magnetic run in fifty ended in another state."}, "notes": ["A learned potential took the relaxation's first steps, and DFT finished it. No distortion of lower symmetry was looked for, except any that an order of spins or orbitals brings, so the crystal may be unstable against one.", "The values with spin–orbit coupling rest on a further run, with no atom moved. All the others leave it out. In our tests on six compounds, our DFT code and VASP differed by 0.01 eV per atom on average in the coupling's effect on the formation energy.", "The hull is built from a list of measured and predicted phases of these elements, in the same method. Most of those were relaxed by a learned potential and then loosely by DFT, which in a few left the potential's cell as it was.", "In our tests the cohesive energies of 22 transition metals missed by 0.4 eV per atom on average, and a compound carries its elements' errors in proportion.", "The states at the Fermi level are averaged over about 0.1 eV.", "A label such as Ca1 counts that element's sites, in the structure's order.", "The formation energy is relative to fcc Ca, fcc Au and hcp Zn.", "Our list of phases has no other structure of this formula, so none was compared."], "values": {"formation_energy_eV_per_atom": -0.556, "energy_above_hull_meV_per_atom": 18, "cohesive_energy_eV_per_atom": 2.99, "band_gap_eV": 0.0, "states_at_fermi_level_per_eV_per_atom": 0.38, "unenhanced_sommerfeld_coefficient_mJ_per_K2_per_mol_of_atoms": 0.9, "density_g_per_cm3": 9.99, "volume_Å3_per_atom": 19.34, "magnetic_order": "none", "formation_energy_with_spin_orbit_eV_per_atom": -0.567, "band_gap_with_spin_orbit_eV": 0.0, "states_at_fermi_level_with_spin_orbit_per_eV_per_atom": 0.39, "dimensions_of_bonding": 3, "is_polar": false, "nearest_neighbours_Å": {"Au–Zn": 2.56, "Zn–Zn": 2.63, "Ca–Au": 3.08}, "neighbours": {"Ca1": "10 Au at 3.10 to 3.70 Å and 6 Zn (2 at 3.16 and 4 at 3.46 Å)", "Ca2": "8 Au at 3.08 to 3.41 Å and 8 Zn at 3.11 to 3.47 Å", "Au1": "4 Zn (2 at 2.70 and 2 at 2.87 Å), 5 Au (4 at 2.86 and 1 at 3.43 Å) and 4 Ca (2 at 3.20 and 2 at 3.51 Å)", "Au2": "6 Zn (2 at 2.75 and 4 at 2.86 Å), 3 Au (2 at 2.85 and 1 at 3.43 Å) and 4 Ca (2 at 3.12 and 2 at 3.70 Å)", "Au3": "4 Zn (2 at 2.59, 1 at 2.67 and 1 at 2.68 Å), 2 Au at 2.86 Å and 4 Ca (3 at 3.10 and 1 at 3.41 Å)", "Au4": "4 Zn (1 at 2.56, 2 at 2.66 and 1 at 2.74 Å), 1 Au at 2.85 Å and 5 Ca (2 at 3.08, 1 at 3.36 and 2 at 3.43 Å)", "Zn1": "2 Zn at 2.63 Å, 6 Au (2 at 2.68, 2 at 2.75 and 2 at 2.87 Å) and 4 Ca at 3.47 Å", "Zn2": "1 Zn at 2.63 Å, 5 Au (2 at 2.66, 1 at 2.74 and 2 at 2.86 Å) and 4 Ca (2 at 3.11, 1 at 3.16 and 1 at 3.43 Å)", "Zn3": "5 Au at 2.56 to 2.70 Å and 5 Ca (2 at 3.12, 1 at 3.22 and 2 at 3.46 Å)"}, "lowest_mixture_of_other_formulas": [{"formula": "CaAu2Zn2", "space_group": "I4/mmm", "share_of_atoms": 0.714, "formation_energy_eV_per_atom": -0.547, "structure_is_from": "OQMD"}, {"formula": "CaAu2Zn", "space_group": "Pnma", "share_of_atoms": 0.286, "formation_energy_eV_per_atom": -0.64, "structure_is_from": "OQMD"}], "energy_above_that_mixture_meV_per_atom": 18}, "structure": {"origin_choice": 2, "cell": {"a": 4.454, "b": 13.365, "c": 9.098}, "sites": [["Ca", "2a", 0.25, 0.25, 0.2451], ["Ca", "4e", 0.25, 0.551, 0.2492], ["Au", "2b", 0.25, 0.75, 0.0529], ["Au", "2b", 0.25, 0.75, 0.4295], ["Au", "4e", 0.25, 0.1163, 0.9669], ["Au", "4e", 0.25, 0.5788, 0.6162], ["Zn", "2a", 0.25, 0.25, 0.7474], ["Zn", "4e", 0.25, 0.1179, 0.5327], ["Zn", "4e", 0.25, 0.578, 0.898]], "relaxed_in": "r²SCAN", "before_relaxation": {"source": "a calculated one from the Alexandria database", "space_group": "Pmmn", "origin_choice": 2, "cell": {"a": 4.501, "b": 13.552, "c": 9.207}, "sites": [["Ca", "2a", 0.25, 0.25, 0.2456], ["Ca", "4e", 0.25, 0.5526, 0.2491], ["Au", "2b", 0.25, 0.75, 0.0515], ["Au", "2b", 0.25, 0.75, 0.4337], ["Au", "4e", 0.25, 0.1164, 0.9676], ["Au", "4e", 0.25, 0.5762, 0.6156], ["Zn", "2a", 0.25, 0.25, 0.7501], ["Zn", "4e", 0.25, 0.1192, 0.5345], ["Zn", "4e", 0.25, 0.5767, 0.8971]]}}, "notes_on_the_results": {"notes": ["No lower state came from starting with parallel spins."]}, "run_times": {"relaxation_and_ground_state": ["The learned potential PET-MAD, first guess at the structure, which DFT may not use (28 atoms): 16 s on 4 vCPUs (Intel Xeon).", "Our DFT code, r²SCAN single point (28 atoms, 16 k-points, spin-polarised): 44 s on 4 vCPUs (Intel Xeon).", "Our DFT code, r²SCAN single point, 4 runs (28 atoms): from 14 s (60 k-points, light settings) to 72 s (60 k-points, spin-polarised, light settings) on 16 vCPUs (Intel Xeon), summing to 2.5 min.", "Our DFT code, r²SCAN relaxation, 2 runs (28 atoms, 5 steps): 44 s (72 k-points) and 68 s (162 k-points) on 16 vCPUs.", "Our DFT code, r²SCAN single point with band energies (28 atoms, 84 k-points, bands at 84 k-points): 63 s on 16 vCPUs (Intel Xeon).", "Our DFT code, r²SCAN single point with density of states (28 atoms, 48 k-points, 384-point k-mesh for the density of states): 45 s on 16 vCPUs (AMD EPYC).", "Our DFT code, r²SCAN+SOC single point with density of states (28 atoms, 48 k-points, 384-point k-mesh for the density of states): 4.1 min on 16 vCPUs (Intel Xeon).", "Together these used 2.8 vCPU-hours."]}}